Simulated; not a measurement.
{"formula": "NaSr2PuO6", "space_group": "P2_1/c", "property": "magnetic ground state among collinear orders", "method": {"name": "r²SCAN+U (U = 1 eV on Pu)", "program": "dft", "known_error": "Our tests don't give its error for the magnetic order of a compound of Np or Pu, and it can choose the wrong order, or give one to a crystal that really has none."}, "notes": ["The moments are spins alone, and a site's is that within a sphere whose radius is about 0.4 of its atom's shortest bond.", "A label such as O1 counts that element's sites, in the structure's order.", "The values with spin–orbit coupling rest on a further run, with no atom moved and the spins started along c. All the others leave it out. A small change in an actinide's spin doesn't show that the coupling matters little.", "The moments on plutonium are the spins alone, without the orbital moment, which opposes the spin and is usually as large or larger. The real moments on plutonium, and their order, may be quite different, or they may vanish.", "With spin–orbit coupling a gap in r²SCAN+U is usually too narrow, so it needn't be nearer the real one than the gap without."], "caution": "Some of these results are doubtful; see the notes after them.", "structure": {"cell": {"a": 5.858, "b": 6.051, "c": 10.086, "beta": 124.8}, "sites": [["Na", "2a", 0, 0, 0], ["Sr", "4e", 0.2324, 0.0533, 0.7463], ["Pu", "2d", 0.5, 0, 0.5], ["O", "4e", 0.1792, 0.1818, 0.4561], ["O", "4e", 0.2626, 0.7283, 0.4401], ["O", "4e", 0.3712, 0.0411, 0.2713]], "relaxed_in": "r²SCAN+U (U = 1 eV on Pu)", "starting_structure": "a calculated one from the Alexandria database"}, "values": {"magnetic_order": "ferromagnetic", "kind_of_order_is_decided_in_this_method": false, "net_moment_μB_per_formula_unit": 1.0, "magnetisation_T": 0.079, "site_moments_μB": {"Pu": 1.23, "O1": -0.08, "O2": -0.08, "O3": -0.08}, "with_spin_orbit": {"sizes_of_spin_moments_μB": {"Pu": 1.13}, "net_spin_moment_μB_per_formula_unit": 0.97}, "without_it_on_the_same_k_points": {"sizes_of_spin_moments_μB": {"Pu": 1.23}, "net_spin_moment_μB_per_formula_unit": 1.0}, "list_of_orders": [{"order": "parallel spins", "energy_meV_per_magnetic_atom": 0}, {"order": "spins opposed in none of the Pu–Pu pairs at 5.86 Å, half at 5.88 Å and all at 6.05 Å", "energy_meV_per_magnetic_atom": 0.0}, {"order": "spins opposed in all of the Pu–Pu pairs at 5.86 Å, half at 5.88 Å and all at 6.05 Å", "energy_meV_per_magnetic_atom": 0.1}, {"order": "spins opposed in none of the Pu–Pu pairs at 5.86 Å, half at 5.88 Å and none at 6.05 Å", "energy_meV_per_magnetic_atom": 0.1}]}, "ground_state": {"method": "r²SCAN+U", "program": "dft", "energy_above_hull_meV_per_atom": 0}, "notes_on_the_results": {"notes": ["By their coarse meshes of k-points, the list's energies can be several meV off.", "The lowest orders that were compared lie within 1 meV per magnetic atom of each other, so in this method the crystal would order only below about 10 K, if at all, unless other pairs of spins couple more strongly.", "The magnetic order is undecided, since the lowest states are too close to rank with confidence. One of them has opposed spins and no net moment, and the values are for another.", "This is the lowest state found from nine collinear starts. The list's distances and energies, per Pu, are from rougher runs with fewer k-points, on the structure relaxed from parallel spins. With the full k-points, and relaxed only where that promised a gain, the best other state lies within 0.1 meV per Pu of it. The gap depends on the order: in r²SCAN+U and on the same k-points, another state, with opposed spins and no net moment, has a gap that is 0.09 eV wider. The list leaves out further states, from +0.1 up.", "The electrons with a U may settle in several states, and this is the lowest that a search found in this cell."]}}